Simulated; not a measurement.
{"formula": "BaNiCuSi", "space_group": "P-3m1", "property": "Bader charges", "method": {"name": "r²SCAN, with Bader's analysis of the density", "program": "our DFT code", "known_error": "In our tests on over 100 crystals, our DFT code's and VASP's mean charges of an element differed by 0.01 e in the median, and by about 0.3 e at most, in perchlorates, where our DFT code's match a calculation with all the electrons."}, "notes": ["Sites are numbered by element in the order of the structure's list, and are given only where an element's atoms differ by 0.05 e or more.", "A Bader charge is not an oxidation state: in a salt it's usually smaller, and in an alloy it also counts how the atoms share the space.", "Our own script averages the atoms' charges, and gives any maximum of the density on a bond between two like atoms of a non-metal or metalloid to those atoms.", "Electrons between the atoms, as in an electride, count as an atom's unless the density has a maximum there."], "structure": {"cell": {"a": 4.097, "c": 11.258}, "sites": [["Ba", "2d", "1/3", "2/3", 0.2424], ["Ni", "2d", "1/3", "2/3", 0.9692], ["Cu", "2d", "1/3", "2/3", 0.5283], ["Si", "1a", 0, 0, 0], ["Si", "1b", 0, 0, 0.5]], "relaxed_in": "r²SCAN", "starting_structure": "a calculated one from the Open Quantum Materials Database"}, "values": {"mean_charges_e": {"Ba": 1.16, "Ni": -0.49, "Cu": -0.32, "Si": -0.35}, "charges_of_unlike_sites_e": {"Si1": -0.28, "Si2": -0.42}, "mean_basin_volumes_Å3": {"Ba": 28.5, "Ni": 16.4, "Cu": 16.2, "Si": 20.7}}, "ground_state": {"method": "r²SCAN", "program": "our DFT code", "energy_above_hull_meV_per_atom": 36, "magnetic_order": "none"}, "run_times": {"this_property": ["Our DFT code, r²SCAN single point with Bader charges (8 atoms, 576 k-points): 28 s on 4 vCPUs (AMD EPYC)."]}}